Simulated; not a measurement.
{"formula": "CaMg2Cu2Ge2", "space_group": "R-3m", "property": "Bader charges", "method": {"name": "r²SCAN, with Bader's analysis of the density", "program": "our DFT code", "known_error": "In our tests on over 100 crystals, our DFT code's and VASP's mean charges of an element differed by 0.01 e in the median, and by about 0.3 e at most, in perchlorates, where our DFT code's match a calculation with all the electrons."}, "notes": ["A Bader charge is not an oxidation state: in a salt it's usually smaller, and in an alloy it also counts how the atoms share the space.", "Our own script averages the atoms' charges, and gives any maximum of the density on a bond between two like atoms of a non-metal or metalloid to those atoms.", "Electrons between the atoms, as in an electride, count as an atom's unless the density has a maximum there."], "values": {"mean_charges_e": {"Ca": 1.42, "Mg": 1.54, "Cu": -0.59, "Ge": -1.66}, "mean_basin_volumes_Å3": {"Ca": 14.5, "Mg": 6.5, "Cu": 20.0, "Ge": 31.0}}, "structure": {"cell": {"a": 4.25, "c": 24.875}, "sites": [["Ca", "3a", 0, 0, 0], ["Mg", "6c", 0, 0, 0.1336], ["Cu", "6c", 0, 0, 0.4206], ["Ge", "6c", 0, 0, 0.2516]], "relaxed_in": "r²SCAN", "starting_structure": "a calculated one from the Alexandria database"}, "ground_state": {"method": "r²SCAN", "program": "our DFT code", "energy_above_hull_meV_per_atom": 28, "magnetic_order": "none"}, "run_times": {"this_property": ["Our DFT code, r²SCAN single point with Bader charges (7 atoms, 722 k-points): 19 s on 4 vCPUs (AMD EPYC)."]}}